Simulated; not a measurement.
{"formula": "Ti6Fe5Ni", "space_group": "Cmmm", "property": "magnetocrystalline anisotropy and orbital moments", "method": {"name": "r²SCAN with spin–orbit coupling, in the projected form, by second variation, summed by tetrahedra, without the spins' canting", "program": "dft", "known_error": "On 20 ferromagnetic metals in our tests, given their measured structures and orders, it had the measured easy direction for 16 and the anisotropy constant within a factor of two for 10, but another order can reverse its sign. r²SCAN has no unique form for spins that can tilt. On 60 random magnets with small cells, in the DFT code but with smearing, older PAW data and coarser k-meshes, the spin–orbit part in its multicollinear form, which we trust less, differed from the projected form's by a median of 21%, and had the other sign for 6."}, "notes": ["The anisotropy is for 0 K, and includes the dipolar energy. We haven't tested the orbital moments against measurements.", "An element's sites are numbered as they come in the structure.", "The remaining notes are on the crystal's structure and ground state.", "r²SCAN puts the magnetic metals Cr, Fe and Co too low in energy beside many of their compounds, so one that has been made can seem unstable, most of all where that element is among its competing phases.", "r²SCAN can give a metal moments that are too large, or that the real one lacks, and can choose the wrong order."], "structure": {"cell": {"a": 4.21, "b": 12.622, "c": 5.956}, "sites": [["Ti", "4k", 0, 0, 0.2446], ["Ti", "8n", 0, 0.331, 0.2486], ["Fe", "2b", 0.5, 0, 0], ["Fe", "4i", 0, 0.1666, 0], ["Fe", "4j", 0, 0.1651, 0.5], ["Ni", "2c", 0.5, 0, 0.5]], "relaxed_in": "r²SCAN", "starting_structure": "a calculated one from the Alexandria database"}, "values": {"anisotropy_constant_MJ_per_m3": 0.039, "anisotropy_energy_meV_per_magnetic_atom": 0.0064, "easy_axis": "b", "hard_axis": "a", "direction_is_clear_of_the_k_point_error": true, "spin_magnetisation_T": 0.16, "orbital_moments_μB": {"spins along b": {"Ti1": -0.013, "Ti2": -0.015, "Fe1": 0.021, "Fe2": 0.025, "Fe3": 0.024, "Ni": 0.036}, "spins along c": {"Ti1": -0.013, "Ti2": -0.014, "Fe1": 0.022, "Fe2": 0.024, "Fe3": 0.024, "Ni": 0.035}}}, "ground_state": {"method": "r²SCAN", "program": "dft", "energy_above_hull_meV_per_atom": 14, "magnetic_order": "ferrimagnetic"}, "notes_on_the_results": {"notes": ["Spin–orbit coupling is added to the collinear state by second variation. In r²SCAN the spin moments within atomic spheres are Ti1 −0.53, Ti2 −0.60, Fe1 1.40, Fe2 1.40, Fe3 1.42, Ni 0.59 μB. The magnetic atoms are taken to be those of Fe1, Fe2, Fe3 and Ni.", "The easiest direction is b. Spins along c cost 0.0064 meV per magnetic atom more, and along a, the hardest, 0.0085. The barrier between the first two is K = 0.0390 MJ/m³, to within about 0.0143 from the k-points and how they are summed.", "In meV per magnetic atom, the energy along c less that along b is made of +0.0041 from spin–orbit coupling in second variation with smearing, +0.0022 from removing the smearing and +0.0001 from the dipolar fields between the atoms (without a sample's shape). Half the change in each element's spin–orbit energy is Ti +0.0009, Fe +0.0046, Ni −0.0013. That splits what two elements cause together equally between them, and would add up to the first part if second order were exact. The shares leave out what removing the smearing adds, so they are at best a rough guide to which element causes the anisotropy.", "Orbital moments are means over a site's atoms, projected on orthogonalised (Löwdin) atomic orbitals, in second variation, and positive where parallel to the atom's spin.", "The anisotropy field 2|K|/M would be 0.63 T and the hardness 1.42, but no field, magnetic hardness or energy product is given as a value where μ₀M is under 0.2 T.", "The dipolar part is summed over the spin density of the run without spin–orbit coupling. It leaves out each atom's field on itself, taking an atom to be all the points that lie nearest to it.", "In its projected form, r²SCAN sees the spin density only along the direction that is being tested, so a tilt of the spins away from that direction has no exchange field. Symmetry lets the spins cant when they lie along some of these directions. The projected form leaves out the energy of that canting, which can exceed the whole anisotropy, and reverse its sign.", "The finest k-mesh has 2,400 points. The directions' energies are summed on it by tetrahedra, which have no smearing but converge more slowly with the k-mesh. The density, the spin and orbital moments and the elements' shares have a Gaussian smearing of 0.1 eV. The PAW data and the cutoff, of 561 eV, are the defaults of the DFT code."]}, "run_times": {"this_property": ["r²SCAN single point (12 atoms, 300 k-points, spin-polarised): 25 s on 8 vCPUs (Intel Xeon).", "NumPy and SciPy, dipolar sum over the spin density: 4 s on 8 vCPUs (Intel Xeon).", "r²SCAN single point with force-theorem magnetic anisotropy, continued from the converged state (12 atoms, 300 k-points, 2,400-point k-mesh for the non-self-consistent bands, spin-polarised): 4.2 min on 8 vCPUs (Intel Xeon).", "Together these used 37 vCPU-minutes."]}}